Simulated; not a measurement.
{"formula": "Ti6N", "space_group": "P-31m", "property": "surface energy and work function", "of": {"face": "(2 -1 -1 1)", "termination": "3 Ti, with N at 0.17 Å beneath it as cut"}, "method": {"name": "r²SCAN on a slab", "program": "dft", "known_error": "In our r²SCAN tests, work functions were 0.2 eV too low on average and up to 0.7 (37 faces of 16 crystals), and five elements' mean surface energies within 21% of measurement; compounds' are untested."}, "notes": ["The surface stress is rough: in our test on one face of a metal, it went from 0.8 to 1.9 N/m with the mesh and the thickness.", "The cut breaks 43.9 Ti–Ti (2.84 to 3.03 Å) and 4.2 Ti–N (2.08 Å) bonds per nm², for the two new faces together.", "The slab is bare and stoichiometric. A learned potential (PET-OMat) chose its cut and starting positions, from which r²SCAN relaxed it. A reconstruction may have been missed, and no other thickness was tried."], "structure": {"cell": {"a": 5.114, "c": 4.752}, "sites": [["Ti", "6k", 0.3269, 0, 0.2587], ["N", "1a", 0, 0, 0]], "relaxed_in": "r²SCAN", "starting_structure": "a calculated one, made by putting other elements into a structure from the Materials Project or the Crystallography Open Database and relaxing it with the learned potential PET-OMat", "slab": {"atoms": 35, "thickness_A": 11.3, "surface_cell": {"a": 6.98, "b": 6.98, "gamma": 78.8}}}, "values": {"surface_energy_J_per_m2": 2.12, "work_function_eV": 3.92, "tensile_surface_stress_averaged_over_directions_N_per_m": 1.6, "outer_atoms_move_out_from_slab_middle_A": {"Ti": -0.09}}, "ground_state": {"method": "r²SCAN", "program": "dft", "energy_above_hull_meV_per_atom": 22, "magnetic_order": "none"}, "run_times": {"this_property": ["The learned potential PET-OMat, first guess at the structure, which DFT may not use (7 atoms): 9 s on 4 vCPUs (AMD EPYC).", "The learned potential PET-OMat, screening and relaxations of candidate slabs, 3 runs (at most 112 atoms): from 32 s (1 face) to 1.9 min (13 faces) on 16 vCPUs, summing to 3.1 min.", "r²SCAN relaxation in a fixed cell (35 atoms, 36 k-points, cell with vacuum, 5 steps): 34 s on 16 vCPUs (AMD EPYC).", "r²SCAN single point (35 atoms, 64 k-points, cell with vacuum): 38 s on 16 vCPUs (AMD EPYC).", "r²SCAN single point, 3 runs (7 atoms): from 12 s (1,694 k-points) to 52 s (1,980 k-points) on 4 vCPUs, summing to 1.8 min.", "r²SCAN relaxation in a fixed cell, 2 runs (64 k-points, cell with vacuum, 5 steps): 12 s (21 atoms) and 44 s (28 atoms) on 16 vCPUs (AMD EPYC).", "r²SCAN single point, 2 runs (cell with vacuum): 10 s (21 atoms, 121 k-points) and 46 s (28 atoms, 132 k-points) on 16 vCPUs (AMD EPYC).", "Together these used 1.8 vCPU-hours.", "These runs were for 3 cuts of its faces together."]}}